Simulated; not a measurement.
{"formula": "BaSnGe", "space_group": "P3m1", "property": "elastic stiffness", "method": {"name": "r²SCAN, from the stresses under strains of about 1% with the atoms relaxed, at 0 K", "program": "dft", "known_error": "In our tests of r²SCAN on semiconductors and insulators without moments, the bulk modulus was typically 6% from the measured one (167 crystals), and the shear modulus 4%, mostly too high (57). The strained cells have tetrahedra with Blöchl's correction."}, "notes": ["The constants are the independent ones, in Voigt's notation, with x along a and y in the plane of a and b.", "The first three moduli are a polycrystal's, as Hill's means of Reuss's and Voigt's bounds, and they give the sound speeds and the Debye temperature. The hydrostatic bulk modulus is a single crystal's, in the limit of zero pressure. The minimum conductivity is Cahill's estimate of what vibrations alone would carry in the same solid fully disordered, at high temperature, and isn't the crystal's.", "An elastically stable crystal can still have unstable vibrations.", "The values leave out spin–orbit coupling."], "caution": "The crystal's structure or ground state is in some doubt; see the notes after the results.", "values": {"bulk_modulus_GPa": 41.6, "shear_modulus_GPa": 26.2, "young_modulus_GPa": 65.0, "poisson_ratio": 0.24, "elastically_stable": true, "elastic_constants_GPa": {"C11": 83.3, "C12": 23.3, "C13": 26.7, "C33": 58.6, "C44": 33.6, "C14": -15.3}, "density_g_per_cm3": 5.69, "hydrostatic_bulk_modulus_GPa": 41.2, "bulk_modulus_bounds_GPa": [41.2, 42.1], "shear_modulus_bounds_GPa": [23.1, 29.3], "universal_anisotropy_index": 1.4, "bulk_over_shear_modulus": 1.59, "young_moduli_along_x_y_z_GPa": [59.1, 59.1, 45.2], "linear_compressibilities_along_x_y_z_per_TPa": [6.62, 6.62, 11.0], "longitudinal_sound_speed_km_per_s": 3.67, "transverse_sound_speed_km_per_s": 2.15, "mean_sound_speed_km_per_s": 2.38, "debye_temperature_K": 223, "minimum_lattice_thermal_conductivity_W_per_m_K": 0.44}, "structure": {"cell": {"a": 4.467, "c": 5.551}, "sites": [["Ba", "1a", 0, 0, 0], ["Sn", "1b", "1/3", "2/3", 0.4406], ["Ge", "1c", "2/3", "1/3", 0.6339]], "relaxed_in": "r²SCAN", "starting_structure": "a calculated one from the Alexandria database"}, "ground_state": {"method": "r²SCAN", "program": "dft", "energy_above_hull_meV_per_atom": 11, "magnetic_order": "none"}, "notes_on_the_results": {"notes": ["The remaining notes are on the crystal's structure and ground state.", "In r²SCAN, a gap as narrow as this crystal's is often half the real one, or less."]}, "run_times": {"this_property": ["r²SCAN relaxation in a fixed cell for the elastic constants, 4 runs (3 atoms, 3,757 k-points): from 24 s to 34 s (both of those: 3 steps) on 16 vCPUs (AMD EPYC), summing to 1.9 min."]}}